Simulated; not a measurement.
{"formula": "Hf2Co3Si4", "space_group": "Pbcn", "property": "surface energy and work function", "of": {"face": "(1 0 0)", "terminations": ["Co, with Si at 0.12 Å beneath it as cut", "Si, with Hf at 0.56 Å beneath it as cut"]}, "method": {"name": "r²SCAN on a slab", "program": "dft", "known_error": "In our r²SCAN tests, work functions were 0.2 eV too low on average and up to 0.7 (37 faces of 16 crystals), and five elements' mean surface energies within 21% of measurement; compounds' are untested."}, "notes": ["The slab has no spin, so any moment that Co would take up at the face is left out.", "The surface stress is rough: in our test on one face of a metal, it went from 0.8 to 1.9 N/m with the mesh and the thickness.", "The cut breaks 20.0 Co–Si (2.28 to 2.47 Å), 17.1 Hf–Si (2.72 to 3.03 Å), 14.3 Hf–Co (2.99 to 3.05 Å) and 2.9 Hf–Hf (3.14 Å) bonds per nm², for the two new faces together.", "The slab's two sides differ, so its energy and stress are their means, and any pair of numbers is in the order of the terminations.", "The slab is bare and stoichiometric. A learned potential (PET-OMat) chose its cut and starting positions, from which r²SCAN relaxed it, with its middle held. A reconstruction may have been missed, and no other thickness was tried.", "The values leave out spin–orbit coupling."], "structure": {"cell": {"a": 6.681, "b": 5.158, "c": 13.584}, "sites": [["Hf", "8d", 0.1015, 0.23, 0.1456], ["Co", "4c", 0, 0.7237, 0.25], ["Co", "8d", 0.2227, 0.0066, 0.4818], ["Si", "8d", 0.0178, 0.2846, 0.5685], ["Si", "8d", 0.2463, 0.0208, 0.8133]], "relaxed_in": "r²SCAN", "starting_structure": "a calculated one from the Materials Project", "slab": {"atoms": 72, "thickness_A": 13.4, "surface_cell": {"a": 5.16, "b": 13.58, "gamma": 90.0}}}, "values": {"mean_surface_energy_J_per_m2": 2.45, "work_function_eV": [4.27, 4.28], "mean_tensile_surface_stress_averaged_over_directions_N_per_m": 1.7, "outer_atoms_move_out_from_slab_middle_A": [{"Co": -0.21}, {"Si": -0.15}]}, "ground_state": {"method": "r²SCAN", "program": "dft", "energy_above_hull_meV_per_atom": 0, "magnetic_order": "none"}, "notes_on_the_results": {"notes": ["Another cut of this face gives 2.44 J/m².", "The remaining notes are on the crystal's structure and ground state.", "An estimate puts this formula's other structure higher. It rests on a stored DFT result in the DFT code's r²SCAN."]}, "run_times": {"this_property": ["The learned potential PET-OMat, first guess at the structure, which DFT may not use (36 atoms): 8 s on 4 vCPUs (Intel Xeon).", "The learned potential PET-OMat, screening and relaxations of candidate slabs, 4 runs: from 87 s (at most 112 atoms, 1 face) to 5.7 min (at most 112 atoms, 11 faces) on 16 vCPUs, summing to 11 min.", "r²SCAN relaxation in a fixed cell, 6 runs (cell with vacuum): from 1.9 min (36 atoms, 42 k-points, 6 steps) to 5.6 min (108 atoms, 15 k-points, 6 steps) on 16 vCPUs (Intel Xeon), summing to 23 min.", "r²SCAN single point, 10 runs: from 85 s (36 atoms, 495 k-points) to 6.3 min (108 atoms, 28 k-points, cell with vacuum) on 16 vCPUs, summing to 31 min.", "Together these used 17 vCPU-hours.", "These runs were for 6 cuts of its faces together."]}}